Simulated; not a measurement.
{"formula": "Ru2Zn6Ga", "space_group": "C2/m", "property": "plasma frequency and Fermi velocity", "method": {"name": "r²SCAN", "program": "The DFT code and BoltzTraP2 26.3.1", "known_error": "In our tests on 28 metals, its plasma frequencies missed the measured ones by 13% in the median and were mostly too high, most of all in the magnets Fe and FeSn, at 1.7 and 2.6 times the measured."}, "notes": ["BoltzTraP2 interpolated the bands from 5056 irreducible k-points. The sums over the Fermi surface are at 300 K, without spin–orbit coupling. The plasma frequency is Drude's, unscreened. All electrons are taken to have one mean free path λ, which isn't calculated. Correlations that make electrons heavier are left out.", "These are the figures of the magnetic order that is given, and can change much with that order."], "caution": "The crystal's structure or ground state is in some doubt; see the notes after the results.", "structure": {"cell": {"a": 12.118, "b": 3.565, "c": 6.089, "beta": 109.82}, "sites": [["Ru", "4i", 0.4477, 0, 0.6988], ["Zn", "4i", 0.1054, 0, 0.6499], ["Zn", "4i", 0.2266, 0, 0.3417], ["Zn", "4i", 0.3286, 0, 0.0016], ["Ga", "2a", 0, 0, 0]], "relaxed_in": "r²SCAN", "starting_structure": "a calculated one from the Alexandria database"}, "values": {"plasma_frequency_eV": 3.03, "rms_fermi_velocity_1e5_m_per_s": 4.21, "resistivity_times_mean_free_path_1e-16_ohm_m2": 24.6, "lowest_plasma_frequency_eV": 2.06, "highest_plasma_frequency_eV": 3.76, "resistivity_times_mean_free_path_along_best_axis_1e-16_ohm_m2": 17.4, "resistivity_times_mean_free_path_along_worst_axis_1e-16_ohm_m2": 44.0}, "ground_state": {"method": "r²SCAN", "program": "dft", "energy_above_hull_meV_per_atom": 83, "magnetic_order": "antiferromagnetic", "kind_of_order_is_decided_in_this_method": false}, "notes_on_the_results": {"notes": ["The plasma frequency is 3.76 eV along b, 3.04 at 5° from the normal to the bc plane and 2.06 at 5° from c, with a root mean square of 3.03. On their own k-mesh, these sums have 0.27 states per eV and atom at the Fermi level.", "The resistivity times λ is 17.4 × 10⁻¹⁶ Ω m² along b, 24.0 at 5° from the normal to the bc plane and 44.0 at 5° from c, with a harmonic mean of 24.6.", "The remaining notes are on the crystal's structure and ground state.", "The magnetic order is undecided, since the lowest states are too close to rank with confidence. DFT often gives a metal weak moments that the real one lacks, so this one's may not be real.", "The ground state leaves out spin–orbit coupling, which is strong on Ru, and can change or remove the moments, and with them the order and any gap."]}, "run_times": {"this_property": ["r²SCAN single point with band energies, 18 runs (18 atoms, 384 k-points, spin-polarised): from 42 s (bands at 96 k-points) to 2.3 min (bands at 320 k-points) on 16 vCPUs (AMD EPYC), summing to 27 min.", "BoltzTraP2, band interpolation and Boltzmann transport, 4 runs (18 atoms, 16 bands): from 4 s (96 irreducible k-points) to 18 s (1,796 irreducible k-points) on 4 vCPUs (AMD EPYC), summing to 35 s.", "BoltzTraP2, band interpolation and Boltzmann transport (18 atoms, 16 bands, 5,056 irreducible k-points): 65 s on 32 vCPUs (Intel Xeon).", "Together these used 7.8 vCPU-hours."]}}